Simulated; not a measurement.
{"formula": "La2YCo", "space_group": "Pnma", "property": "magnetic ground state among collinear orders", "method": {"name": "r²SCAN", "program": "dft", "known_error": "On metals of V to Ni other than oxides and halides in our tests, it told rightly whether a magnet has a net moment or is an antiferromagnet in 82 of 96, made strong magnets' net moments 14% too large on average, and gave moments to 13 of 22 that have no magnetic order. Its competing phases and elements may have used any of our builds. Put on one zero, their energies agreed within 0.13 meV per atom in nine of ten, but about one magnetic run in fifty ended in another state."}, "notes": ["The moments are spins alone, and a site's is that within a sphere whose radius is about 0.4 of its atom's shortest bond.", "r²SCAN puts the magnetic metals Cr, Fe and Co too low in energy beside many of their compounds, so one that has been made can seem unstable, most of all where that element is among its competing phases.", "Plain r²SCAN's moments in the antiferromagnetic metals that we tested were about right where the measured ones are large, but 1 to 2 μB too high where those are about 2 μB or less. Plain r²SCAN also gives moments, small or large, to many metals that have no magnetic order."], "caution": "Some of these results are doubtful; see the notes after them.", "structure": {"cell": {"a": 7.169, "b": 10.189, "c": 6.334}, "sites": [["La", "8d", 0.1687, 0.0738, 0.1792], ["Y", "4c", 0.0427, 0.25, 0.6621], ["Co", "4c", 0.3766, 0.25, 0.4387]], "relaxed_in": "r²SCAN", "starting_structure": "a calculated one from the Alexandria database"}, "values": {"magnetic_order": "antiferromagnetic", "kind_of_order_is_decided_in_this_method": false, "net_moment_μB_per_formula_unit": 0.0, "site_moments_μB": {"La": [0.03, -0.03], "Co": [0.77, -0.77]}, "list_of_orders": [{"order": "the ground state's order (spins opposed in all of the Co–Co pairs at 4.31 Å, all at 5.33 Å and none at 5.45 Å)", "energy_meV_per_magnetic_atom": -18.8}, {"order": "parallel spins (0.3 μB on Co)", "energy_meV_per_magnetic_atom": 0}, {"order": "spins opposed in all of the Co–Co pairs at 4.31 Å, all at 5.33 Å and all at 5.45 Å (0.6 μB on Co)", "energy_meV_per_magnetic_atom": 7.4}, {"order": "spins opposed in none of the Co–Co pairs at 4.31 Å, none at 5.33 Å and all at 5.45 Å (0.5 μB on Co)", "energy_meV_per_magnetic_atom": 7.5}]}, "ground_state": {"method": "r²SCAN", "program": "dft", "energy_above_hull_meV_per_atom": 68}, "notes_on_the_results": {"notes": ["By their coarse meshes of k-points, the list's energies can be several meV off.", "The magnetic order is undecided, since the lowest states are too close to rank with confidence. One of them has a net moment of 0.5 μB per formula unit, and the values are for another. Spins are opposed in all of the Co–Co pairs at 4.31 Å and in all at 5.33 Å. The spins form (100) layers 1.8 Å apart, two up and two down.", "This is the lowest state found from 23 collinear starts. The list's distances and energies, per Co, are from rougher runs with fewer k-points, on one structure close to the final one. With the two compared states relaxed and with the full k-points, this state lies 2.5 meV per Co below parallel spins. The list leaves out further states, from +8.0 up."]}}